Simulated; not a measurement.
{"formula": "Ag2CO3", "space_group": "C2/c", "property": "effective masses", "method": {"name": "r²SCAN without spin–orbit coupling or phonons, as the bare bands' conductivity masses, averaged over each edge's carriers at 300 K", "program": "The DFT code and BoltzTraP2 26.3.1"}, "notes": ["A carrier's mass is the harmonic mean over directions.", "The distance to the next band is the least at one k-point, among the states within 0.1 eV of the edge.", "Coordinates of k are in the reciprocal axes of the conventional cell.", "The remaining notes are on the crystal's structure and ground state.", "r²SCAN puts Cu's and Ag's filled d levels too high, so such a compound's gap is typically 0.8 to 1.5 eV too narrow, and can close."], "caution": "Some of these results are doubtful; see the notes after them.", "structure": {"cell": {"a": 9.43, "b": 5.965, "c": 6.411, "beta": 120.91}, "sites": [["Ag", "8f", 0.1484, 0.0533, 0.237], ["C", "4e", 0, 0.5338, 0.25], ["O", "4e", 0, 0.7482, 0.25], ["O", "8f", 0.1321, 0.4251, 0.3003]], "relaxed_in": "r²SCAN", "starting_structure": "a calculated one from the Open Quantum Materials Database"}, "values": {"electron_mass_mₑ": 0.53, "electron_masses_by_direction_mₑ": {"along b": 0.34, "at 12° from a": 0.53, "at 12° from the normal to the ab plane": 1.1}, "electron_density_of_states_mass_mₑ": 0.58, "effective_density_of_conduction_states_at_300_K_per_cm3": 1.1e+19, "conduction_bottom_at": "Γ", "distance_to_the_next_conduction_band_eV": 2.81, "hole_mass_mₑ": 1.7, "hole_masses_by_direction_mₑ": {"at 2° from a": 0.83, "along b": 1.9, "at 2° from the normal to the ab plane": 41}, "hole_density_of_states_mass_mₑ": 4.0, "effective_density_of_valence_states_at_300_K_per_cm3": 2e+20, "valence_top_at": "zone-boundary point k = (1, 0, 0)", "distance_to_the_next_valence_band_eV": 0.0}, "ground_state": {"method": "r²SCAN", "program": "dft", "energy_above_hull_meV_per_atom": 51, "magnetic_order": "none"}, "notes_on_the_results": {"notes": ["The gap of these bands, 0.69 eV, is well under HSE06's with spin–orbit coupling, 1.90, so their edges may be other states than the real ones, or have other shapes.", "The remaining notes are on the crystal's structure and ground state.", "The crystal lies 51 meV per atom above another structure of this formula, a measured one (COD 1007035) in space group P2_1/m."], "on_the_method": {"known_error": "These bands' gap is far from HSE06's, which our tests don't cover, and a light band's mass can then be off by a factor of two or more."}}, "run_times": {"this_property": ["r²SCAN single point with band energies, 5 runs (12 atoms, 144 k-points): from 6 s (bands at 101 k-points) to 13 s (bands at 320 k-points) on 16 vCPUs (AMD EPYC), summing to 49 s.", "BoltzTraP2, band interpolation and Boltzmann transport (12 atoms, 3 bands, 618 irreducible k-points): 6 s on 4 vCPUs (Intel Xeon).", "Together these used 13 vCPU-minutes."]}}